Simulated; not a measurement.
{"formula": "C10H10ClNO3", "space_group": "P-1", "property": "relaxed structure and formation energy", "method": {"name": "r²SCAN+rVV10", "program": "dft", "known_error": "On molecular and organic crystals with hydrogen in our tests, none with a Hubbard U, it put 14 formation energies 0.1 eV per atom below their measured enthalpies, and made volumes 5% too small, on average. Its competing phases and elements may have used any of our builds. Put on one zero, their energies agreed within 0.13 meV per atom in nine of ten, but about one magnetic run in fifty ended in another state."}, "notes": ["The hull is built from a list of measured and predicted phases of these elements, in the same method. Most of those were relaxed by a learned potential and then loosely by DFT, which in a few left the potential's cell as it was.", "The formation energy leaves out zero-point energy, which matters with so much hydrogen, and in our tests those of compounds rich in N–H bonds lay 0.06 to 0.19 eV per atom below their measured enthalpies.", "The cohesive energy is relative to free atoms, and not to free molecules.", "An organic compound can lie far above the hull and still keep, since its bonds change only over high barriers.", "The groups are judged by their atoms' distances, and leave out bonds to metals.", "A label such as C1 counts that element's sites, in the structure's order.", "The formation energy is relative to graphite, H₂ molecules, O₂ molecules, N₂ molecules and Cl₂ molecules.", "Our list of phases has no other structure of this formula, so none was compared.", "In a crystal of molecules, the gap in r²SCAN+rVV10 was typically 35 to 45% narrower than by G₀W₀ in our tests."], "structure": {"cell": {"a": 4.294, "b": 10.169, "c": 11.24, "alpha": 80.27, "beta": 82.7, "gamma": 86.47}, "sites": [["C", "2i", 0.0389, 0.0292, 0.3056], ["C", "2i", 0.089, 0.1802, 0.8065], ["C", "2i", 0.1233, 0.9153, 0.1319], ["C", "2i", 0.1648, 0.0647, 0.6326], ["C", "2i", 0.1857, 0.019, 0.1879], ["C", "2i", 0.2354, 0.1738, 0.6864], ["C", "2i", 0.3561, 0.3749, 0.8136], ["C", "2i", 0.3998, 0.7161, 0.4971], ["C", "2i", 0.4451, 0.2757, 0.6317], ["C", "2i", 0.5063, 0.3732, 0.6965], ["H", "2i", 0.0295, 0.2886, 0.9481], ["H", "2i", 0.043, 0.6422, 0.7951], ["H", "2i", 0.0882, 0.113, 0.3472], ["H", "2i", 0.0559, 0.6376, 0.6078], ["H", "2i", 0.2307, 0.9044, 0.0412], ["H", "2i", 0.2954, 0.343, 0.2392], ["H", "2i", 0.2759, 0.0563, 0.5424], ["H", "2i", 0.3476, 0.0946, 0.1424], ["H", "2i", 0.3924, 0.45, 0.8678], ["H", "2i", 0.3299, 0.5503, 0.3427], ["O", "2i", 0.0908, 0.3851, 0.2608], ["O", "2i", 0.1551, 0.6402, 0.5192], ["O", "2i", 0.4967, 0.7711, 0.5725], ["N", "2i", 0.1558, 0.2818, 0.8633], ["Cl", "2i", 0.3224, 0.6936, 0.9151]], "relaxed_in": "r²SCAN+rVV10", "before_relaxation": {"source": "a measured one from the Crystallography Open Database", "space_group": "P-1", "cell": {"a": 4.297, "b": 10.785, "c": 11.36, "alpha": 85, "beta": 82.99, "gamma": 89.48}, "sites": [["C", "2i", 0.0296, 0.0257, 0.2997], ["C", "2i", 0.0684, 0.1808, 0.8164], ["C", "2i", 0.1331, 0.9139, 0.1265], ["C", "2i", 0.1632, 0.0652, 0.6428], ["C", "2i", 0.1792, 0.0158, 0.1847], ["C", "2i", 0.2209, 0.1738, 0.6994], ["C", "2i", 0.3072, 0.375, 0.8301], ["C", "2i", 0.4181, 0.7207, 0.4767], ["C", "2i", 0.4205, 0.2744, 0.6499], ["C", "2i", 0.4646, 0.3719, 0.716], ["H", "2i", 0.004, 0.289, 0.948], ["H", "2i", 0.044, 0.648, 0.755], ["H", "2i", 0.0647, 0.1001, 0.34], ["H", "2i", 0.091, 0.637, 0.576], ["H", "2i", 0.2386, 0.9066, 0.0459], ["H", "2i", 0.259, 0.344, 0.262], ["H", "2i", 0.2632, 0.0559, 0.5618], ["H", "2i", 0.3183, 0.0826, 0.1457], ["H", "2i", 0.3364, 0.4455, 0.8766], ["H", "2i", 0.3922, 0.5603, 0.3174], ["O", "2i", 0.0701, 0.3751, 0.2852], ["O", "2i", 0.1885, 0.6415, 0.4961], ["O", "2i", 0.4998, 0.78, 0.5513], ["N", "2i", 0.1185, 0.2827, 0.8756], ["Cl", "2i", 0.3509, 0.6911, 0.9046]]}}, "values": {"formation_energy_eV_per_atom": -0.367, "energy_above_hull_meV_per_atom": 187, "cohesive_energy_eV_per_atom": 4.97, "band_gap_eV": 2.42, "gap_is_direct": false, "least_direct_gap_eV": 2.46, "density_g_per_cm3": 1.58, "volume_Å3_per_atom": 9.59, "magnetic_order": "none", "covalent_groups_of_non_metals_per_formula_unit": {"C10H8NO2": 1, "H2O": 1}, "dimensions_of_bonding": 0, "is_polar": false, "nearest_neighbours_Å": {"H–O": 0.97, "H–N": 1.05, "C–H": 1.08, "C–O": 1.22, "C–N": 1.32, "C–C": 1.37, "H–Cl": 2.04}, "neighbours": {"C1, C3, C4, C5 and C10": "1 H at 1.08 to 1.09 Å and 2 C at 1.37 to 1.42 Å (C–C–C 119 to 121°)", "C2": "1 N at 1.36 Å and 2 C at 1.41 and 1.43 Å", "C6 and C9": "3 C at 1.38 to 1.51 Å", "C7": "1 H at 1.08 Å, 1 N at 1.32 Å and 1 C at 1.39 Å (N–C–C 120°)", "C8": "2 O at 1.22 and 1.32 Å (124° apart) and 1 C at 1.51 Å", "H1": "1 N at 1.05 Å, facing 1 Cl at 2.04 Å (N–H···Cl 164°)", "H2": "1 O at 0.99 Å, facing 1 Cl at 2.06 Å (O–H···Cl 178°)", "H3, H5, H7, H8, H9 and H10": "1 C at 1.08 to 1.09 Å", "H4": "1 O at 1.03 Å, facing 1 O at 1.52 Å (O–H···O 173°)", "H6": "1 O at 0.97 Å, facing 1 Cl at 2.29 Å (O–H···Cl 146°)", "O1": "2 H at 0.97 and 0.99 Å (104° apart)", "O2": "1 H at 1.03 Å and 1 C at 1.32 Å", "O3": "1 C at 1.22 Å", "N": "1 H at 1.05 Å and 2 C at 1.32 and 1.36 Å (C–N–C 123°)", "Cl": "2 H at 2.04 and 2.06 Å (96° apart)"}, "lowest_mixture_of_other_formulas": [{"formula": "C", "share_of_atoms": 0.4}, {"formula": "H2O", "space_group": "R-3", "share_of_atoms": 0.36, "formation_energy_eV_per_atom": -1.067, "structure_is_from": "the Materials Project"}, {"formula": "NH4Cl", "space_group": "P-43m", "share_of_atoms": 0.24, "formation_energy_eV_per_atom": -0.706, "structure_is_from": "the Materials Project"}], "energy_above_that_mixture_meV_per_atom": 187}, "measured": ["The calculation began from the structure of COD 2008904 (Dobson and Gerkin, Acta Crystallographica C, 1999, doi:10.1107/S0108270199006885)."], "notes_on_the_results": {"notes": ["DFT reaches this structure both by itself and after a learned potential has taken the relaxation's first steps. No distortion of lower symmetry was looked for, except any that an order of spins or orbitals brings, so the crystal may be unstable against one.", "Its volume ends 8% smaller than in the measured structure from which it began. The calculation leaves out thermal and zero-point expansion.", "The strongest bonds, judged by their lengths, form separate C₁₀H₈O₂N and H₂O groups and single Cl atoms, and the shortest contact between those is H–O at 1.52 Å. Between atoms other than H it is O–O at 2.54 Å.", "No moments survive from a start with parallel spins.", "The band gap is indirect, from a point near k = (0.43, 0.08, −0.33) to the zone-boundary point k = (0, 0.5, 0.5). The least direct gap lies at Γ. Here k is in the reciprocal axes of the conventional cell."]}, "run_times": {"relaxation_and_ground_state": ["The learned potential PET-MAD, first guess at the structure, which DFT may not use (50 atoms): 40 s on 4 vCPUs (AMD EPYC).", "r²SCAN+rVV10 single point, 2 runs (50 atoms, 20 k-points, spin-polarised): 12 to 20 s each on 16 vCPUs (Intel Xeon).", "r²SCAN+rVV10 relaxation, 6 runs (50 atoms): from 9 s (20 k-points, 2 steps) to 44 s (20 k-points, 17 steps) on 16 vCPUs, summing to 2.1 min.", "r²SCAN+rVV10 single point with band energies, 2 runs (50 atoms, 20 k-points): 8 s (bands at 52 k-points) and 12 s (bands at 88 k-points) on 16 vCPUs (AMD EPYC).", "Together these used 51 vCPU-minutes."]}}